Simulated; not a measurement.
{"material": "amorphous SiO₂/largely crystalline HfO₂ with an oxide layer of 75% Ti and 25% Mg", "family": "dipole layers between amorphous silica and largely crystalline hafnia", "design": {"dopant": "Mg", "codopant": "Ti", "share": 75}, "added_cations_1e14_per_cm2": {"Mg": 1.81, "Ti": 5.44}, "method": "Learned potentials made this structure. NEP89 quenched the two films, and PET-MAD relaxed them, and then, with every mass set to 25 u, melted the middle of the stack at 5000 K, held it at 3200 K for 4.5 ps, cooled it to 1400 K in 9 ps and then to 100 K, and relaxed it. r²SCAN at 500 eV (PAW, Γ point, dipole correction) then relaxed it for up to 12 steps, towards 0.12 eV/Å. Atoms tagged 0 stayed where the potentials put them, and those tagged 2 moved as one body. The undoped stacks' and crystalline oxides' values were calculated beforehand in the DFT code, with the same PAW files. A threshold shift is the vacuum step of a blank, which is the same stack with a layer of HfO₂, less this stack's.", "check_against_measurements": "This method missed its check: for six elements, differences between mean shifts were 0.32 V off, where 0.25 was allowed and predicting no change gives 0.44. That supports a large change's direction, and not its size. The other quantities are unchecked. Measured with Ti alone, in other stacks: about +0.25 V for 1 nm of its oxide (Maeng et al., Applied Physics Letters 96, 082905, 2010).", "limits": "There is no silicon channel, gate metal or fixed charge, and the layer was put at the interface by hand. The potentials have no explicit long-range electrostatics. PET-MAD's energies favour large dipoles more than r²SCAN's do, so it probably exaggerates differences between layers. The slab's free faces can set its gap. The melt's height is fixed by an assumed volume for each oxide, which the added thickness mostly repeats.", "note": "This is one small glass. Its step scatters from glass to glass by 0.6 to 1.2 V, depending on the layer, so only the mean of many is a prediction. A state's shares are as the DFT code divides it among the atoms, and another division would give other shares.", "zero_of_the_shifts": "The blank only adds HfO₂ to HfO₂, which should shift nothing, yet its vacuum step lies 0.26 ± 0.05 V from that of the stack with no layer, for an unknown cause. So the zero of these shifts is unsure by about that much, and those from the blank were mostly more negative than the measured ones. This layer's mean shift is negative from the blank and positive from the stack with no layer, so the calculation doesn't show which way it moves a threshold.", "threshold_shift_of_all_cells_V": {"mean": -0.209, "standard_error": 0.064, "cells": 125, "mean_from_the_stack_with_no_layer": 0.057}, "r2SCAN": {"vacuum_step_hafnia_less_silica_eV": -1.677, "slab_gap_eV": 3.398, "highest_filled_state_shares": {"O": 0.95, "Si": 0.02, "Hf": 0.0, "Ti": 0.03, "Mg": 0.0}, "lowest_empty_state_shares": {"O": 0.18, "Si": 0.01, "Hf": 0.01, "Ti": 0.8, "Mg": 0.0}, "threshold_shift_V": 0.084, "largest_force_left_eV_per_angstrom": 0.105, "dopants": {"Mg": {"effective_coordination_number": 3.7, "oxygen_bond_angstrom": 2.02, "share_of_its_oxygens_on_Si": 0.5, "share_of_its_oxygens_on_Hf": 0.5}, "Ti": {"effective_coordination_number": 4.17, "oxygen_bond_angstrom": 1.872, "share_of_its_oxygens_on_Si": 0.44, "share_of_its_oxygens_on_Hf": 0.48}}, "Si_O_Si_bridges": 39, "oxygens_on_one_Si": 18, "O_O_bonds": 0}, "structure_from_the_learned_potentials": {"cell_angstrom": [10.5, 10.5, 29.0], "elements": "O O O Si O Si O Si O O O Si Si O Si O Si O O Si O O O Si Si O O O Si Si O Si O Si O Si O Si O Si O O Si O Si O O O O Si O O O O O O O O O O Si O Si O Si O O O O O Si O O O O O Hf O Hf Hf Hf Hf O O O O Hf O O Hf O O Hf O O Hf O O Hf O O O Hf O O O O Hf O Hf Hf O O O Hf O Hf O Hf O Hf O O Hf O O O O O O O O O O Hf Hf O Hf O Hf O O Hf O Ti O Mg O O Ti Ti Mg O Ti O Ti O O O O O O O O O Ti", "tags": "0001011001011100000101101101110001101010100110110100101011000011010100011111211122112121222222122211211121212212221112121112222121121121221221121111111111111111111111", "positions_angstrom": [[5.747, 2.725, 7.794], [1.735, 3.892, 5.826], [0.318, 4.396, 7.972], [6.443, 2.857, 9.262], [6.294, 5.914, 7.655], [5.772, 2.807, 11.939], [3.375, 0.594, 13.962], [0.259, 4.372, 6.345], [9.318, 0.576, 5.564], [1.819, 1.411, 11.598], [5.131, 6.697, 5.559], [4.354, 4.207, 14.265], [0.57, 4.91, 9.481], [5.367, 1.542, 17.437], [8.843, 1.992, 6.224], [10.344, 5.91, 5.942], [7.461, 5.685, 8.757], [9.013, 8.357, 6.204], [1.593, 8.544, 7.928], [4.7, 6.978, 15.327], [6.5, 4.325, 5.604], [5.573, 9.152, 10.023], [2.164, 9.142, 12.571], [5.953, 2.95, 6.205], [1.606, 7.879, 9.418], [5.975, 1.28, 14.696], [3.918, 0.04, 8.791], [1.041, 3.562, 10.262], [2.618, 1.877, 14.604], [4.247, 8.953, 9.134], [9.634, 3.344, 5.734], [9.035, 6.769, 6.406], [1.346, 0.962, 8.597], [4.396, 2.63, 16.775], [5.046, 1.353, 11.781], [6.416, 5.857, 6.025], [0.4, 8.542, 10.219], [2.049, 9.017, 6.446], [6.842, 1.37, 9.778], [10.226, 0.905, 8.627], [7.436, 6.372, 10.257], [4.352, 7.884, 7.897], [3.193, 3.701, 6.554], [1.54, 6.235, 9.409], [8.664, 6.046, 11.282], [0.735, 9.336, 5.588], [3.038, 8.364, 10.052], [5.552, 3.497, 10.477], [9.304, 1.963, 7.793], [7.686, 6.727, 16.143], [8.743, 6.346, 7.979], [9.842, 10.011, 7.901], [9.171, 5.649, 19.214], [4.4, 3.028, 5.641], [8.012, 9.844, 11.191], [3.531, 5.275, 7.035], [5.306, 3.911, 13.028], [7.346, 2.607, 12.384], [7.236, 1.981, 5.889], [2.794, 10.474, 6.553], [9.833, 9.723, 6.3], [7.792, 6.409, 5.451], [0.589, 2.214, 11.081], [10.092, 2.696, 12.303], [3.943, 6.858, 6.661], [10.038, 1.163, 10.238], [7.516, 4.09, 9.074], [1.025, 2.038, 14.758], [2.828, 7.73, 5.848], [3.059, 2.506, 7.676], [2.815, 0.906, 7.906], [3.95, 8.312, 14.719], [9.277, 0.47, 19.403], [4.944, 3.753, 15.747], [9.916, 4.529, 14.538], [8.778, 8.22, 19.872], [0.274, 5.623, 23.119], [6.785, 4.94, 18.845], [0.484, 4.971, 19.662], [0.246, 1.888, 19.082], [2.025, 8.287, 22.014], [7.272, 5.624, 23.119], [4.346, 6.786, 16.907], [0.93, 7.007, 13.964], [7.274, 6.876, 21.535], [2.123, 0.846, 19.092], [9.023, 8.287, 22.017], [5.662, 2.707, 19.97], [7.271, 4.152, 21.731], [5.52, 3.036, 22.021], [0.272, 9.402, 21.731], [9.021, 4.476, 23.546], [7.274, 0.371, 23.125], [7.271, 1.625, 21.543], [8.895, 7.182, 15.162], [0.273, 0.37, 23.125], [5.528, 9.724, 23.546], [2.023, 4.474, 23.549], [3.208, 5.337, 17.725], [1.652, 3.256, 19.931], [7.276, 9.405, 21.728], [5.734, 7.915, 19.636], [7.379, 6.741, 19.484], [9.238, 7.343, 12.14], [5.518, 1.668, 23.497], [3.633, 9.464, 17.72], [2.021, 6.916, 23.487], [1.822, 10.106, 17.428], [5.523, 6.919, 23.489], [3.772, 5.623, 23.117], [7.193, 0.93, 16.227], [3.769, 4.15, 21.729], [9.021, 9.722, 23.549], [9.024, 1.666, 23.497], [9.781, 9.272, 11.656], [0.369, 1.109, 17.188], [10.199, 0.503, 15.087], [2.02, 1.664, 23.5], [9.124, 9.329, 18.243], [5.52, 4.478, 23.543], [4.036, 1.596, 19.462], [1.386, 9.696, 15.438], [0.529, 8.854, 18.108], [2.021, 3.033, 22.024], [0.272, 6.875, 21.534], [3.773, 6.876, 21.534], [2.025, 9.721, 23.544], [7.232, 10.36, 18.161], [9.025, 6.917, 23.491], [5.72, 9.696, 12.82], [1.958, 6.037, 19.054], [0.273, 1.623, 21.542], [3.048, 3.308, 13.988], [4.106, 5.788, 14.387], [9.021, 3.036, 22.023], [5.499, 9.214, 18.103], [3.77, 1.624, 21.542], [5.526, 8.287, 22.015], [3.137, 1.787, 16.173], [3.775, 0.371, 23.124], [3.777, 9.403, 21.731], [8.945, 2.957, 19.907], [7.284, 1.467, 19.45], [0.273, 4.15, 21.732], [8.782, 3.216, 13.342], [8.698, 1.944, 14.848], [3.243, 0.285, 11.99], [8.81, 10.115, 16.235], [9.797, 5.405, 10.344], [5.12, 10.212, 14.383], [6.357, 10.474, 11.021], [0.551, 3.722, 15.978], [6.323, 6.884, 15.27], [9.787, 6.236, 13.903], [10.437, 3.751, 17.99], [8.28, 4.218, 18.142], [2.074, 4.841, 16.362], [3.824, 3.386, 18.116], [5.316, 0.137, 19.636], [8.067, 5.204, 16.588], [7.598, 7.666, 17.524], [7.785, 2.426, 17.651], [10.07, 10.055, 13.393], [5.965, 9.657, 16.036], [8.482, 5.118, 12.618], [2.071, 8.477, 14.116]]}, "structure_after_r2SCAN": {"cell_angstrom": [10.5, 10.5, 29.0], "elements": "O O O Si O Si O Si O O O Si Si O Si O Si O O Si O O O Si Si O O O Si Si O Si O Si O Si O Si O Si O O Si O Si O O O O Si O O O O O O O O O O Si O Si O Si O O O O O Si O O O O O Hf O Hf Hf Hf Hf O O O O Hf O O Hf O O Hf O O Hf O O Hf O O O Hf O O O O Hf O Hf Hf O O O Hf O Hf O Hf O Hf O O Hf O O O O O O O O O O Hf Hf O Hf O Hf O O Hf O Ti O Mg O O Ti Ti Mg O Ti O Ti O O O O O O O O O Ti", "tags": "0001011001011100000101101101110001101010100110110100101011000011010100011111211122112121222222122211211121212212221112121112222121121121221221121111111111111111111111", "positions_angstrom": [[5.747, 2.725, 7.794], [1.735, 3.892, 5.826], [0.318, 4.396, 7.972], [6.399, 2.893, 9.271], [6.294, 5.914, 7.655], [5.497, 2.89, 11.871], [2.98, 0.567, 13.867], [0.259, 4.372, 6.345], [9.318, 0.576, 5.564], [1.592, 1.55, 11.801], [5.131, 6.697, 5.559], [3.945, 4.259, 14.131], [0.515, 4.944, 9.48], [4.896, 1.647, 17.328], [8.843, 1.992, 6.224], [10.344, 5.91, 5.942], [7.461, 5.685, 8.757], [9.013, 8.357, 6.204], [1.593, 8.544, 7.928], [4.169, 7.048, 15.186], [6.5, 4.325, 5.604], [5.57, 9.136, 9.995], [1.513, 9.292, 12.42], [5.953, 2.95, 6.205], [1.556, 7.886, 9.417], [5.594, 1.348, 14.54], [3.918, 0.04, 8.791], [0.929, 3.577, 10.265], [2.195, 1.906, 14.408], [4.228, 8.946, 9.136], [9.634, 3.344, 5.734], [9.035, 6.769, 6.406], [1.346, 0.962, 8.597], [3.898, 2.718, 16.659], [4.806, 1.426, 11.697], [6.416, 5.857, 6.025], [0.282, 8.514, 10.128], [2.049, 9.017, 6.446], [6.775, 1.422, 9.833], [10.226, 0.905, 8.627], [7.377, 6.435, 10.21], [4.352, 7.884, 7.897], [3.193, 3.701, 6.554], [1.52, 6.24, 9.423], [8.603, 6.154, 11.238], [0.735, 9.336, 5.588], [2.984, 8.416, 10.065], [5.42, 3.57, 10.388], [9.304, 1.963, 7.793], [7.161, 6.854, 16.015], [8.743, 6.346, 7.979], [9.842, 10.011, 7.901], [8.569, 5.808, 19.106], [4.4, 3.028, 5.641], [7.906, 9.904, 11.249], [3.531, 5.275, 7.035], [4.947, 3.997, 12.921], [7.056, 2.759, 12.386], [7.236, 1.981, 5.889], [2.794, 10.474, 6.553], [9.833, 9.723, 6.3], [7.792, 6.409, 5.451], [0.398, 2.299, 11.125], [9.779, 2.816, 12.198], [3.943, 6.858, 6.661], [10.011, 1.115, 10.246], [7.516, 4.09, 9.074], [0.607, 2.09, 14.58], [2.828, 7.73, 5.848], [3.059, 2.506, 7.676], [2.815, 0.906, 7.906], [3.463, 8.397, 14.556], [8.734, 0.637, 19.273], [4.497, 3.818, 15.633], [9.57, 4.645, 14.532], [8.188, 8.363, 19.771], [-0.335, 5.793, 22.994], [6.199, 5.085, 18.698], [-0.092, 5.197, 19.551], [-0.343, 2.099, 19.006], [1.416, 8.458, 21.889], [6.664, 5.794, 22.994], [3.754, 6.895, 16.755], [0.581, 7.203, 14.117], [6.666, 7.046, 21.41], [1.502, 1.043, 19.095], [8.414, 8.457, 21.892], [5.04, 2.843, 19.845], [6.663, 4.322, 21.606], [4.911, 3.206, 21.896], [-0.336, 9.572, 21.606], [8.413, 4.646, 23.421], [6.666, 0.541, 23.0], [6.662, 1.795, 21.418], [8.39, 7.293, 15.043], [-0.336, 0.54, 23.0], [4.919, 9.894, 23.421], [1.414, 4.644, 23.423], [2.678, 5.414, 17.624], [1.046, 3.487, 19.818], [6.667, 9.575, 21.602], [5.142, 8.052, 19.49], [6.789, 6.875, 19.36], [9.183, 7.434, 12.096], [4.909, 1.838, 23.372], [3.136, 9.872, 17.786], [1.412, 7.086, 23.361], [1.283, 10.343, 17.402], [4.914, 7.089, 23.364], [3.163, 5.794, 22.992], [6.742, 1.068, 16.132], [3.161, 4.32, 21.604], [8.412, 9.892, 23.424], [8.416, 1.836, 23.372], [9.766, 9.38, 11.605], [-0.093, 1.387, 17.07], [9.749, 0.621, 15.013], [1.412, 1.834, 23.374], [8.588, 9.467, 18.169], [4.912, 4.648, 23.418], [3.492, 1.633, 19.338], [0.97, 9.88, 15.428], [0.011, 9.06, 18.055], [1.412, 3.203, 21.898], [-0.336, 7.045, 21.408], [3.164, 7.046, 21.408], [1.417, 9.892, 23.419], [6.718, 10.5, 18.051], [8.417, 7.087, 23.366], [5.373, 9.728, 12.708], [1.392, 6.199, 18.871], [-0.336, 1.794, 21.416], [2.681, 3.321, 13.806], [3.641, 5.833, 14.247], [8.412, 3.206, 21.897], [4.992, 9.393, 18.005], [3.161, 1.795, 21.416], [4.917, 8.458, 21.889], [2.686, 1.861, 16.001], [3.166, 0.541, 22.999], [3.169, 9.574, 21.605], [8.33, 3.117, 19.796], [6.699, 1.632, 19.333], [-0.336, 4.32, 21.606], [8.505, 3.362, 13.296], [8.318, 2.104, 14.795], [3.0, 0.313, 11.871], [8.344, 10.256, 16.172], [9.742, 5.459, 10.341], [4.746, 10.276, 14.268], [6.248, 10.497, 11.027], [0.089, 3.679, 15.971], [5.794, 7.012, 15.156], [9.461, 6.363, 13.92], [9.85, 3.943, 17.91], [7.721, 4.376, 18.011], [1.596, 4.851, 16.263], [3.269, 3.436, 17.987], [4.884, 0.284, 19.595], [7.515, 5.326, 16.443], [7.077, 7.783, 17.402], [7.267, 2.574, 17.526], [9.666, 10.037, 13.432], [5.48, 9.764, 15.947], [8.288, 5.256, 12.564], [1.6, 8.72, 14.058]]}, "run_times": ["melt and quench of 2 cells with the learned potential PET-MAD, 64 runs (166 atoms): 2,293 to 5,733 s each on 4 vCPUs (AMD EPYC, Intel Xeon).", "r²SCAN relaxation, 127 runs (166 atoms): 90 to 1,188 s each on 16 vCPUs (AMD EPYC, Intel Xeon).", "HSE06 single point, 4 runs (166 atoms): 429 to 590 s each on 16 vCPUs (AMD EPYC)."]}